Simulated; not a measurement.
{"formula": "MgZn2F6", "space_group": "P4_2/mnm", "property": "surface energy and band edges", "of": {"face": "(1 1 0)", "termination": "3 F, with Mg2Zn4F6 at 1.30 Å beneath it as cut"}, "method": {"name": "r²SCAN on a slab, with HSE06 for the band edges that are marked so", "program": "dft", "known_error": "In our tests on ten faces, ionisation energies were on average 0.4 eV off in HSE06 and 0.8 in r²SCAN, and up to 1.1 and 1.7 too low (MgO), and seven faces' affinities 0.3 and 0.4 eV off on average, and up to 0.9 and 1.2; the surface energy is untested."}, "notes": ["The band edges are the crystal's own, and leave out the face's states in the gap.", "The cut breaks 6.5 Zn–F (2.02 Å) and 3.3 Mg–F (1.98 Å) bonds per nm², for the two new faces together.", "The slab is bare and stoichiometric. A learned potential (PET-OMat) chose its cut and starting positions, from which r²SCAN relaxed it, with its middle held. A reconstruction may have been missed.", "The remaining notes are on the crystal's structure and ground state.", "The gap of a halide in r²SCAN is typically 25 to 35% too narrow, by our tests."], "caution": "Some of these results are doubtful; see the notes after them.", "values": {"surface_energy_J_per_m2": 0.65, "ionisation_energy_eV": 9.15, "electron_affinity_eV": 3.98, "ionisation_energy_hse06_eV": 10.53, "electron_affinity_hse06_eV": 3.55, "gap_at_face_eV": 4.51, "filled_surface_states_above_valence_top_eV": 0.67, "tensile_surface_stress_averaged_over_directions_N_per_m": 0.5, "outer_atoms_move_out_from_slab_middle_A": {"F": -0.01}}, "structure": {"cell": {"a": 4.677, "c": 9.3}, "sites": [["Mg", "2a", 0, 0, 0], ["Zn", "4e", 0, 0, 0.3336], ["F", "4f", 0.2996, 0.2996, 0], ["F", "8j", 0.3046, 0.3046, 0.3365]], "relaxed_in": "r²SCAN", "starting_structure": "a calculated one from the Alexandria database", "slab": {"atoms": 108, "thickness_A": 19.8, "surface_cell": {"a": 6.61, "b": 9.3, "gamma": 90.0}}}, "ground_state": {"method": "r²SCAN", "program": "dft", "energy_above_hull_meV_per_atom": 2, "magnetic_order": "none"}, "notes_on_the_results": {"notes": ["The surface stress isn't converged with thickness: a thinner slab gives 0.8 N/m."]}, "run_times": {"this_property": ["The learned potential PET-OMat, first guess at the structure, which DFT may not use (18 atoms): 10 s on 4 vCPUs (Intel Xeon).", "The learned potential PET-OMat, screening and relaxations of candidate slabs, 3 runs (at most 128 atoms): from 55 s (1 face) to 6.7 min (13 faces) on 16 vCPUs (AMD EPYC), summing to 9.4 min.", "r²SCAN relaxation in a fixed cell, 6 runs (cell with vacuum): from 16 s (36 atoms, 16 k-points, 4 steps) to 68 s (108 atoms, 6 k-points, 5 steps) on 16 vCPUs, summing to 3.5 min.", "r²SCAN single point, 5 runs (cell with vacuum): from 12 s (54 atoms, 25 k-points) to 58 s (90 atoms, 15 k-points) on 16 vCPUs, summing to 2.9 min.", "r²SCAN single point, 7 runs: from 7 s (18 atoms, 75 k-points) to 45 s (72 atoms, 4 k-points, cell with vacuum) on 4 vCPUs (Intel Xeon), summing to 2.6 min.", "r²SCAN single point with band energies, 3 runs (cell with vacuum): from 40 s (54 atoms, 25 k-points, bands at 17 k-points) to 2.5 min (90 atoms, 15 k-points, bands at 18 k-points) on 16 vCPUs (Intel Xeon), summing to 5.1 min.", "r²SCAN single point with band energies, 2 runs (18 atoms, bands at 1 k-point): 8 s (32 k-points) and 9 s (75 k-points) on 4 vCPUs (Intel Xeon).", "HSE06 single point with band energies (18 atoms, 32 k-points, bands at 2 k-points): 15 s on 16 vCPUs (AMD EPYC).", "HSE06 single point, 3 runs (cell with vacuum): from 24 s (36 atoms, 9 k-points) to 2.0 min (72 atoms, 4 k-points) on 16 vCPUs, summing to 4.4 min.", "Together these used 7.0 vCPU-hours.", "These runs were for 3 cuts of its faces together."]}}